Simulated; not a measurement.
{"series": "The resistance of grain boundaries in Co (fcc): the misorientation of the (114) twin, on other planes through [1-10]", "what_changes": "the plane's inclination to (114). A member keeps its usual name, which may be another description of the same boundary.", "about": "These values are gathered from the members' own records, and the series may have further members that aren't given here. A pair of members is compared in the methods that have both. The methods disagree on it if two put it in opposite orders, each by more than any stated margin, and it's otherwise too close to tell if one is within that margin. Signs are counted likewise. A percentage is null where the mean size is within the margin. Agreement between methods doesn't show that they're right.", "quantities": [{"quantity": "the specific resistance at 300 K, in fΩ m²", "methods_and_checks": ["The resistance leaves out the perfect crystals' ballistic one. In a magnet each spin's resistance is found alone, and the two are combined in parallel. This method missed its lab check. As a share of what measured polycrystals show for each boundary crossed, which is itself uncertain by up to twofold, the median resistance of clean coincidence boundaries was about 90% in Al, 20% in Cu and 20% in Ni. Against less certain measurements it was about 50% in Au and 80% in Mo. Aluminium's coherent twin resisted 9 times as much as in its one measurement, in each of two programs. Earlier studies by this method missed too, as real boundaries in bulk metals resisted more than the calculated ones."], "members": [{"member": "Σ9 (114)[1-10] symmetric tilt boundary, at 0.0°"}, {"member": "Σ9 (771)/(-5-57)[1-10] asymmetric tilt boundary, at 64.8°"}, {"member": "Σ9 (221)[1-10] symmetric tilt boundary, at 90°"}]}]}